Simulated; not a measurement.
{"formula": "Gd3CuO6", "space_group": "P-1", "property": "Bader charges", "method": {"name": "r²SCAN, with Bader's analysis of the density", "program": "our DFT code", "known_error": "In our tests on over 100 crystals, our DFT code's and VASP's mean charges of an element differed by 0.01 e in the median, and by about 0.3 e at most, in perchlorates, where our DFT code's match a calculation with all the electrons."}, "notes": ["Sites are numbered by element in the order of the structure's list, and are given only where an element's atoms differ by 0.05 e or more.", "A Bader charge is not an oxidation state: in a salt it's usually smaller, and in an alloy it also counts how the atoms share the space.", "Our own script averages the atoms' charges, and gives any maximum of the density on a bond between two like atoms of a non-metal or metalloid to those atoms.", "The remaining notes are on the crystal's structure and ground state.", "r²SCAN can choose the wrong magnetic order, or give one to a crystal that really has none."], "structure": {"cell": {"a": 3.682, "b": 5.452, "c": 6.824, "alpha": 91.61, "beta": 102.54, "gamma": 91.09}, "sites": [["Gd", "1a", 0, 0, 0], ["Gd", "2i", 0.3907, 0.4715, 0.728], ["Cu", "1b", 0, 0, 0.5], ["O", "2i", 0.1238, 0.796, 0.308], ["O", "2i", 0.1424, 0.2783, 0.3778], ["O", "2i", 0.4861, 0.7436, 0.9848]], "relaxed_in": "r²SCAN", "starting_structure": "a calculated one, made by putting other elements into a structure from the Materials Project or the Crystallography Open Database and relaxing it with the learned potential PET-OMat"}, "values": {"mean_charges_e": {"Gd": 2.14, "Cu": 1.24, "O": -1.28}, "charges_of_unlike_sites_e": {"O1": -1.22, "O2": -1.24, "O3": -1.38}, "mean_basin_volumes_Å3": {"Gd": 14.3, "Cu": 10.8, "O": 13.3}}, "ground_state": {"method": "r²SCAN", "program": "our DFT code", "energy_above_hull_meV_per_atom": 14, "magnetic_order": "antiferromagnetic"}, "notes_on_the_results": {"notes": ["The remaining notes are on the crystal's structure and ground state.", "At its size, the gap in r²SCAN is typically 20 to 40% too narrow, by our tests, and can be under half the real one."]}, "run_times": {"this_property": ["Our DFT code, r²SCAN single point with Bader charges (20 atoms, 150 k-points, spin-polarised): 80 s on 16 vCPUs (AMD EPYC)."]}}